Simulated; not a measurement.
{"formula": "CaMg3", "space_group": "Fm-3m", "property": "optical response and colour of a metal", "method": {"name": "r²SCAN", "program": "dft", "known_error": "In our tests on 21 metals, its reflectance near 633 nm missed the measured one by 4 percentage points in the median, but by 19 to 28 in copper, TiN and AuAl₂, and in an earlier test by 38 in VN."}, "notes": ["The spectrum is that of independent particles, without local fields or spin–orbit coupling. The free electrons' damping isn't calculated, but taken as 0.1 eV. The transitions between bands are smeared by 0.1 eV, and their lifetimes, which would smooth peaks and dips, are left out.", "A reflectance is a flat surface's at normal incidence, and the colour is that of its mirror reflection in daylight. They and ε are means over polarisations. The film is free-standing and has that mean ε, and the sunlight is AM1.5G. The sphere is far smaller than the wavelength, and a value for a range is a mean over photon energy.", "The lowest plasmon is taken as the first energy at which ε₁ rises through zero with an ε₂ under 2, or under 5 if that zero is sharp. The strongest peak of energy loss can lie far higher. Over 8 eV ε₁ often grazes zero, so the plasmon can be many eV wide, and another zero could have counted. Its energy hasn't been tested against measurement."], "caution": "The crystal's structure or ground state is in some doubt; see the notes after the results.", "values": {"unscreened_plasma_energy_of_free_electrons_eV": 5.05, "lowest_plasmon_eV": 10.35, "interband_onset_eV": null, "reflectance_percent": {"450 nm": 72, "550 nm": 72, "633 nm": 72, "650 nm": 72}, "permittivity_at_633_nm": {"ε1": -15, "ε2": 17}, "interband_ε2": {"0.5 eV": 26, "0.75 eV": 55, "1 eV": 45, "1.25 eV": 34, "1.5 eV": 24, "2 eV": 16, "3 eV": 5.9, "5 eV": 1.5}, "plasmonic_quality_−ε1/ε2_at_633_nm": 0.92, "colour_CIELAB": {"L*": 88, "a*": -1, "b*": 0, "C*": 1}, "sunlight_absorbed_by_an_opaque_piece_percent": 27, "daylight_through_a_10_nm_film_percent": 26, "absorption_of_a_small_sphere_in_water_um2_per_um3": {"400 to 700 nm": 18, "700 to 1350 nm": 3.9}, "mean_interband_ε2_from_800_to_2500_nm": 39}, "structure": {"cell": {"a": 7.462}, "sites": [["Ca", "4a", 0, 0, 0], ["Mg", "4b", 0.5, 0.5, 0.5], ["Mg", "8c", 0.25, 0.25, 0.25]], "relaxed_in": "r²SCAN", "starting_structure": "a calculated one from the Materials Project"}, "ground_state": {"method": "r²SCAN", "program": "dft", "energy_above_hull_meV_per_atom": 44, "magnetic_order": "none"}, "notes_on_the_results": {"notes": ["With the transitions between bands, the lowest plasmon lies at 10.35 eV, where the mean ε₁ rises through zero and ε₂, with the free electrons' part, is 0.09.", "Up to 8 eV, the mean ε₂ of the transitions between bands has a local peak of 54 at 0.8 eV. It is already over 1 at 0.3 eV, the lowest energy that is looked at, so no onset is given. A clear window, in which it stays under 1 just above the plasmon, is looked for only where the plasmon lies under 5 eV.", "The absorption of a small sphere of it in water has no strong, clear peak between 0.5 and 5 eV, but rises to 334 μm² per μm³ by 5 eV. The sphere's plasmon needs ε₁ near −3.5 and a small ε₂.", "The remaining notes are on the crystal's structure and ground state.", "The crystal's relaxation began in space group I4/mmm with 4 atoms in the primitive cell, and ended within 0.03 Å of the higher symmetry of space group Fm-3m.", "Learned potentials relaxed some other structures of this formula and put them higher, and DFT didn't calculate them, so one may still be lower."]}, "run_times": {"this_property": ["r²SCAN single point with independent-particle optics (4 atoms, 8×8×8 k-mesh, 56 bands, k·p interpolation between the k-points): 42 s on 4 vCPUs (Intel Xeon)."]}}